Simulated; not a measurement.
{"formula": "Sc2CoNi3Si4", "space_group": "P-4m2", "property": "electric field gradients and quadrupole couplings", "method": {"name": "r²SCAN", "program": "our DFT code", "known_error": "In our tests on 74 crystals, none a known magnet or with a U, 83 quadrupole couplings lay typically 10% from the measured ones, but small ones can be far off, and in four salts with nearly degenerate d orbitals Fe's Mössbauer splittings were mostly 1.6 to 3 times too large."}, "notes": ["The gradients are for atoms at rest. Vzz is the tensor's principal value of largest size. A coupling is the size of eQVzz/h, for the isotope's tabulated quadrupole moment Q (Stone, IAEA, INDC(NDS)-0833, 2021). A site's number counts its element's sites in the structure's order.", "The gradients are those of the magnetic state, whose order, uneven filling of the orbitals or slight distortion can give a site a gradient or an asymmetry that the structure's symmetry forbids. Where it makes a site's atoms differ, the largest is given. An NQR line leaves out the hyperfine field of that order, which would split it.", "The remaining notes are on the crystal's structure and ground state.", "r²SCAN puts the magnetic metals Cr, Fe and Co too low in energy beside many of their compounds, so one that has been made can seem unstable, most of all where that element is among its competing phases.", "r²SCAN can give a metal moments that are too large, or that the real one lacks, and can choose the wrong order."], "caution": "Some of these results are doubtful; see the notes after them.", "structure": {"cell": {"a": 3.781, "c": 9.487}, "sites": [["Sc", "2g", 0, 0.5, 0.2493], ["Co", "1a", 0, 0, 0], ["Ni", "1b", 0.5, 0.5, 0], ["Ni", "2g", 0, 0.5, 0.6322], ["Si", "1c", 0.5, 0.5, 0.5], ["Si", "1d", 0, 0, 0.5], ["Si", "2g", 0, 0.5, 0.8674]], "relaxed_in": "r²SCAN", "starting_structure": "a calculated one from the Alexandria database"}, "values": {"sites": {"Sc": {"Vzz_1e21_V_per_m2": 1.57, "asymmetry": 0.16, "Vzz_axis": "along c", "isotope": "45Sc", "quadrupole_coupling_size_MHz": 8.37, "highest_NQR_line_MHz": 1.79}, "Co": {"Vzz_1e21_V_per_m2": -1.06, "asymmetry": 0.0, "isotope": "59Co", "quadrupole_coupling_size_MHz": 10.8, "highest_NQR_line_MHz": 2.32}, "Ni1": {"Vzz_1e21_V_per_m2": -0.76, "asymmetry": 0.0, "isotope": "61Ni", "quadrupole_coupling_size_MHz": 2.97, "highest_NQR_line_MHz": 1.48}, "Ni2": {"Vzz_1e21_V_per_m2": null}, "Si1": {"Vzz_1e21_V_per_m2": -2.47, "asymmetry": 0.0}, "Si2": {"Vzz_1e21_V_per_m2": -2.57, "asymmetry": 0.0}, "Si3": {"Vzz_1e21_V_per_m2": -0.73, "asymmetry": 0.89}}}, "ground_state": {"method": "r²SCAN", "program": "our DFT code", "energy_above_hull_meV_per_atom": 4, "magnetic_order": "antiferromagnetic"}, "notes_on_the_results": {"notes": ["In 10²¹ V/m², Vzz comes out as +0.2 (asymmetry 0.77) at Ni2. That isn't given as a value, since it changes much with the k-points.", "The gradient at Ni1 is less sure than the known error says. In our repeats of gradients over 0.3 × 10²¹ V/m² that passed our other checks, our DFT code's and VASP's sizes differed by over a quarter at 17 of 48 sites of Ni and 12 of 44 of Ir, against 4% of all others.", "At Co, Ni1, Si1, Si2 and Si3, a coarser mesh of k-points may change the gradient by up to a quarter, or by 0.04 × 10²¹ V/m² where it is small.", "Where the asymmetry is near 1, Vzz's sign and axis say little."]}, "run_times": {"this_property": ["Our DFT code, r²SCAN single point with electric field gradients, 2 runs (20 atoms, spin-polarised): 64 s (384 k-points) and 78 s (720 k-points) on 16 vCPUs (AMD EPYC)."]}}